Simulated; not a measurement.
{"formula": "TiNiSn", "space_group": "F-43m", "property": "relaxed structure and ground state", "method": {"name": "optB88-vdW", "program": "VASP 6.6.1", "in_general": "The crystal is relaxed with density functional theory in VASP, a plane-wave PAW code, using optB88-vdW, a nonlocal van der Waals functional, with spin. DFT starts from a learned potential's guess (PET-MAD or PET-OMat) where that lies near the starting structure, and from the starting structure too where the guess goes far. A few collinear magnetic orders are tried wherever a moment survives, and the relaxation keeps the starting symmetry unless such an order lowers it. All this is at 0 K, for perfectly ordered crystals, without zero-point energy, spin–orbit coupling or a Hubbard U. VASP gives the energies, forces and stresses, and our own optimiser moves the atoms and the cell, with the stress corrected for the finite cutoff."}, "values": {"volume_Å3_per_atom": 17.42, "density_g_per_cm3": 7.16, "formation_energy_eV_per_atom": -0.554, "band_gap_eV": 0.45, "least_direct_gap_eV": 1.16, "magnetic_order": "none"}, "structure": {"cell": {"a": 5.935}, "sites": [["Ti", "4a", 0, 0, 0], ["Ni", "4c", 0.25, 0.25, 0.25], ["Sn", "4b", 0.5, 0.5, 0.5]], "relaxed_in": "optB88-vdW", "starting_structure": "a calculated one from the Materials Project", "before_relaxation": {"space_group": "F-43m", "cell": {"a": 5.907}, "sites": [["Ti", "4a", 0, 0, 0], ["Ni", "4c", 0.25, 0.25, 0.25], ["Sn", "4b", 0.5, 0.5, 0.5]]}}, "notes_on_the_results": {"notes": ["Relaxed TiNiSn: space group F-43m, 3 atoms in the primitive cell, 17.42 Å³ per atom, 7.16 g/cm³", "Neighbours: Ti has 4 Ni at 2.57 Å and 6 Sn at 2.97 Å. Ni has 4 Ti at 2.57 Å and 4 Sn at 2.57 Å. Sn has 4 Ni at 2.57 Å and 6 Ti at 2.97 Å.", "Formation energy: −0.554 eV per atom, from hcp Ti (space group P6_3/mmc), ferromagnetic fcc Ni (space group Fm-3m) and grey Sn (space group Fd-3m).", "Magnetism: no moments survive from a start with parallel spins.", "Band gap (optB88-vdW): 0.45 eV, indirect, from Γ to X. The least direct gap is 1.16 eV, at X."]}, "run_times": {"this_calculation": ["VASP, optB88-vdW single point, 3 runs (3 atoms): from 22 s (5×5×5 k-mesh, spin-polarised, light settings) to 35 s (7×7×7 k-mesh) on 16 vCPUs, summing to 92 s.", "The learned potential PET-OMat, finite-difference Hessian to precondition DFT's relaxation (3 atoms): 11 s on 4 vCPUs (AMD EPYC).", "VASP, optB88-vdW relaxation (3 atoms, 6×6×6 k-mesh, 2 steps): 49 s on 16 vCPUs (Intel Xeon).", "VASP, optB88-vdW single point with band energies (3 atoms, 7×7×7 k-mesh, bands at 133 k-points): 50 s on 16 vCPUs (AMD EPYC).", "Together these used 52 vCPU-minutes."]}}